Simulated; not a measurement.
{"formula": "CuBe2GaS4", "space_group": "I-42m", "property": "surface energy and band edges", "of": {"face": "(1 0 1)", "termination": "half a plane of Cu, with S at 0.51 Å beneath it as cut"}, "method": {"name": "r²SCAN on a slab, with HSE06 for the band edges that are marked so", "program": "dft", "known_error": "In our tests on ten faces, ionisation energies were on average 0.4 eV off in HSE06 and 0.8 in r²SCAN, and up to 1.1 and 1.7 too low (MgO), and seven faces' affinities 0.3 and 0.4 eV off on average, and up to 0.9 and 1.2; the surface energy is untested."}, "notes": ["The cut leaves half of one plane on each side, and a face that ends in a whole plane can have very different values.", "The cut breaks 6.9 Be–S (2.14 Å) and 6.9 Cu–S (2.27 Å) bonds per nm², for the two new faces together.", "The slab is bare and stoichiometric. A learned potential (PET-OMat) chose its cut and starting positions, from which r²SCAN relaxed it, with its middle held. A reconstruction may have been missed.", "The remaining notes are on the crystal's structure and ground state.", "r²SCAN puts Cu's and Ag's filled d levels too high, so such a compound's gap is typically 0.6 to 1.1 eV too narrow, and can close."], "structure": {"cell": {"a": 5.076, "c": 10.202}, "sites": [["Cu", "2a", 0, 0, 0], ["Be", "4d", 0, 0.5, 0.25], ["Ga", "2b", 0, 0, 0.5], ["S", "8i", 0.2495, 0.2495, 0.1363]], "relaxed_in": "r²SCAN", "starting_structure": "a calculated one, made by putting other elements into a structure from the Materials Project or the Crystallography Open Database and relaxing it with the learned potential PET-OMat", "slab": {"atoms": 80, "thickness_A": 22.7, "surface_cell": {"a": 5.08, "b": 11.4, "gamma": 90.0}}}, "values": {"surface_energy_J_per_m2": 0.73, "ionisation_energy_eV": 5.6, "electron_affinity_eV": 3.12, "ionisation_energy_hse06_eV": 6.19, "electron_affinity_hse06_eV": 2.78, "gap_at_face_eV": 2.48, "tensile_surface_stress_averaged_over_directions_N_per_m": -0.2, "outer_atoms_move_out_from_slab_middle_A": {"Cu": -0.63}}, "ground_state": {"method": "r²SCAN", "program": "dft", "energy_above_hull_meV_per_atom": 27, "magnetic_order": "none"}, "run_times": {"this_property": ["The learned potential PET-OMat, first guess at the structure, which DFT may not use (8 atoms): 14 s on 4 vCPUs (AMD EPYC).", "The learned potential PET-OMat, screening and relaxations of candidate slabs, 3 runs (at most 128 atoms): from 63 s (1 face) to 5.8 min (13 faces) on 16 vCPUs (AMD EPYC), summing to 8.1 min.", "r²SCAN single point, 7 runs (cell with vacuum): from 20 s (48 atoms, 6 k-points) to 51 s (72 atoms, 8 k-points) on 16 vCPUs (AMD EPYC), summing to 3.6 min.", "r²SCAN single point, 6 runs: from 11 s (8 atoms, 112 k-points) to 38 s (24 atoms, 16 k-points, cell with vacuum) on 4 vCPUs (AMD EPYC), summing to 2.2 min.", "r²SCAN relaxation in a fixed cell, 6 runs (cell with vacuum): from 17 s (24 atoms, 9 k-points, 6 steps) to 83 s (72 atoms, 8 k-points, 5 steps) on 16 vCPUs (AMD EPYC), summing to 4.3 min.", "r²SCAN single point with band energies, 3 runs (cell with vacuum): from 39 s (40 atoms, 16 k-points, bands at 13 k-points) to 2.3 min (80 atoms, 8 k-points, bands at 18 k-points) on 16 vCPUs (AMD EPYC), summing to 4.7 min.", "r²SCAN single point with band energies (8 atoms, 75 k-points, bands at 1 k-point): 6 s on 4 vCPUs (AMD EPYC).", "HSE06 single point with band energies (8 atoms, 75 k-points, bands at 3 k-points): 13 s on 16 vCPUs (Intel Xeon).", "HSE06 single point, 3 runs (cell with vacuum): from 1.9 min (24 atoms, 4 k-points) to 36 min (48 atoms, 6 k-points) on 16 vCPUs (AMD EPYC), summing to 47 min.", "Together these used 18 vCPU-hours.", "These runs were for 3 cuts of its faces together."]}}